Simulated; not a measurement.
{"material": "amorphous SiO₂/largely crystalline HfO₂ with an oxide layer of 75% Be and 25% Li", "family": "dipole layers between amorphous silica and largely crystalline hafnia", "design": {"dopant": "Li", "codopant": "Be", "share": 75}, "added_cations_1e14_per_cm2": {"Be": 5.44, "Li": 1.81}, "method": "Learned potentials made this structure. NEP89 quenched the two films, and PET-MAD relaxed them, and then, with every mass set to 25 u, melted the middle of the stack at 5000 K, held it at 3200 K for 4.5 ps, cooled it to 1400 K in 9 ps and then to 100 K, and relaxed it. r²SCAN at 500 eV (PAW, Γ point, dipole correction) then relaxed it for up to 12 steps, towards 0.12 eV/Å. Atoms tagged 0 stayed where the potentials put them, and those tagged 2 moved as one body. The undoped stacks' and crystalline oxides' values were calculated beforehand in the DFT code, with the same PAW files. A threshold shift is the vacuum step of a blank, which is the same stack with a layer of HfO₂, less this stack's.", "check_against_measurements": "This method missed its check: for six elements, differences between mean shifts were 0.32 V off, where 0.25 was allowed and predicting no change gives 0.44. That supports a large change's direction, and not its size. The other quantities are unchecked. No measured shift was compared for Be. No measured shift was compared for Li.", "limits": "There is no silicon channel, gate metal or fixed charge, and the layer was put at the interface by hand. The potentials have no explicit long-range electrostatics. PET-MAD's energies favour large dipoles more than r²SCAN's do, so it probably exaggerates differences between layers. The slab's free faces can set its gap. The melt's height is fixed by an assumed volume for each oxide, which the added thickness mostly repeats.", "note": "This is one small glass. Its step scatters from glass to glass by 0.6 to 1.2 V, depending on the layer, so only the mean of many is a prediction. A state's shares are as the DFT code divides it among the atoms, and another division would give other shares.", "zero_of_the_shifts": "The blank only adds HfO₂ to HfO₂, which should shift nothing, yet its vacuum step lies 0.26 ± 0.05 V from that of the stack with no layer, for an unknown cause. So the zero of these shifts is unsure by about that much, and those from the blank were mostly more negative than the measured ones. This layer's mean shift is negative from the blank and positive from the stack with no layer, so the calculation doesn't show which way it moves a threshold.", "threshold_shift_of_all_cells_V": {"mean": -0.21, "standard_error": 0.079, "cells": 128, "mean_from_the_stack_with_no_layer": 0.055}, "r2SCAN": {"vacuum_step_hafnia_less_silica_eV": -0.81, "slab_gap_eV": 4.571, "highest_filled_state_shares": {"O": 0.95, "Si": 0.0, "Hf": 0.04, "Be": 0.0, "Li": 0.0}, "lowest_empty_state_shares": {"O": 0.4, "Si": 0.0, "Hf": 0.6, "Be": 0.0, "Li": 0.0}, "threshold_shift_V": -0.607, "largest_force_left_eV_per_angstrom": 0.11, "dopants": {"Be": {"effective_coordination_number": 3.57, "oxygen_bond_angstrom": 1.617, "share_of_its_oxygens_on_Si": 0.26, "share_of_its_oxygens_on_Hf": 0.89}, "Li": {"effective_coordination_number": 3.54, "oxygen_bond_angstrom": 1.954, "share_of_its_oxygens_on_Si": 0.5, "share_of_its_oxygens_on_Hf": 0.75}}, "Si_O_Si_bridges": 44, "oxygens_on_one_Si": 10, "O_O_bonds": 0}, "structure_from_the_learned_potentials": {"cell_angstrom": [10.5, 10.5, 28.0], "elements": "O O O O O O Si O O O O O Si Si O O Si O O Si O O Si Si O O O Si O Si Si O O O O O Si O O O Si O O Si Si Si O Si Si Si Si Si O O Si Si O O O O O Si O O Si O O O O O O O Hf O Hf Hf O Hf Hf Hf O Hf O O O O O O O Hf Hf O Hf Hf O O O O Hf O O O Hf O O O O Hf O O O O O Hf O O O Hf Hf Hf O Hf O O O Hf Hf O O O O O O O O O O Hf Hf O O O Hf O Be Be O Be Be O Be O Be O Li O Li O O", "tags": "110111010000111101000011111101010110011010100010111110011111100110000001211121212222122121212111212211212112111221112111122221221122122221211122111111111111111", "positions_angstrom": [[8.382, 4.609, 11.081], [1.353, 9.664, 15.184], [5.738, 10.232, 6.5], [5.691, 4.485, 14.061], [5.64, 5.28, 16.418], [4.62, 1.394, 10.783], [6.43, 6.566, 7.729], [1.587, 5.823, 12.098], [1.25, 0.537, 7.613], [0.655, 1.933, 5.493], [3.642, 8.702, 6.938], [6.142, 5.999, 9.25], [5.246, 2.264, 12.002], [5.086, 6.802, 10.265], [10.065, 1.276, 9.26], [5.278, 6.72, 13.506], [0.728, 7.141, 8.129], [2.27, 1.914, 9.629], [9.621, 7.134, 5.583], [8.644, 1.46, 8.468], [10.139, 5.967, 7.887], [3.02, 0.403, 5.82], [4.671, 5.118, 12.865], [10.121, 1.088, 12.471], [7.376, 8.024, 14.04], [9.495, 2.385, 11.715], [9.774, 6.857, 11.848], [1.668, 5.603, 13.716], [0.461, 9.756, 5.388], [6.156, 7.861, 12.683], [0.999, 1.764, 8.65], [4.555, 5.7, 11.328], [2.16, 6.698, 7.477], [0.924, 7.174, 9.751], [6.846, 2.512, 11.831], [4.944, 6.432, 7.014], [1.363, 0.512, 5.997], [7.896, 2.505, 9.479], [8.814, 0.06, 12.672], [7.773, 0.113, 8.242], [3.477, 0.813, 9.79], [8.379, 9.39, 6.071], [0.127, 10.476, 17.622], [7.14, 9.61, 7.128], [4.124, 10.233, 6.878], [3.674, 7.267, 7.649], [5.65, 9.404, 13.188], [10.28, 2.947, 6.478], [0.819, 7.035, 11.343], [1.343, 8.072, 15.694], [2.007, 9.856, 11.739], [8.17, 3.0, 11.002], [8.472, 5.298, 13.666], [0.056, 8.493, 7.534], [9.87, 8.713, 6.081], [4.472, 10.39, 13.651], [0.762, 0.364, 11.59], [1.371, 8.404, 12.0], [3.067, 10.266, 12.889], [0.294, 1.391, 13.897], [3.26, 5.151, 13.916], [9.252, 5.818, 6.531], [8.962, 2.128, 7.016], [5.465, 8.098, 11.164], [8.501, 5.833, 12.134], [9.746, 4.379, 5.887], [3.961, 7.389, 9.244], [6.796, 8.162, 7.792], [7.65, 5.815, 6.936], [4.055, 0.388, 8.371], [0.745, 3.134, 7.793], [2.83, 9.948, 10.367], [5.167, 6.673, 21.082], [8.711, 6.935, 18.74], [7.643, 0.794, 14.167], [6.926, 6.012, 15.028], [5.166, 2.789, 22.555], [6.848, 8.048, 18.415], [3.416, 4.085, 22.185], [5.127, 0.641, 17.056], [1.667, 2.79, 22.558], [6.918, 9.336, 22.183], [10.417, 0.306, 20.797], [6.916, 2.835, 20.601], [9.181, 0.05, 15.317], [5.169, 8.041, 22.553], [5.166, 10.481, 22.607], [9.925, 2.517, 16.705], [3.415, 2.834, 20.601], [9.538, 3.897, 15.247], [3.417, 9.335, 22.183], [4.119, 10.349, 15.22], [6.914, 4.085, 22.185], [10.415, 3.313, 18.557], [5.037, 1.587, 18.919], [1.722, 4.206, 19.041], [3.417, 0.307, 20.794], [6.908, 1.832, 17.082], [8.665, 6.671, 21.083], [10.42, 8.086, 20.597], [5.315, 9.419, 18.089], [8.516, 4.297, 18.616], [10.417, 9.333, 22.184], [1.674, 1.734, 18.873], [3.418, 5.558, 20.796], [1.403, 7.016, 14.473], [8.362, 9.476, 18.274], [1.666, 6.671, 21.081], [8.731, 1.77, 19.001], [8.408, 5.264, 16.202], [5.137, 4.135, 18.778], [8.667, 8.04, 22.554], [8.666, 10.482, 22.612], [6.859, 3.165, 18.605], [2.997, 4.915, 17.064], [6.87, 7.623, 16.427], [10.418, 2.833, 20.603], [8.777, 0.694, 17.255], [10.339, 8.582, 18.494], [3.378, 3.134, 18.537], [3.042, 10.493, 17.406], [5.168, 1.422, 21.083], [3.418, 8.084, 20.599], [1.666, 5.231, 22.608], [5.166, 5.231, 22.61], [4.206, 4.245, 15.648], [1.667, 1.421, 21.085], [8.668, 2.79, 22.558], [7.335, 6.909, 11.9], [4.097, 2.484, 16.562], [8.663, 5.231, 22.611], [6.915, 5.557, 20.796], [1.822, 6.896, 18.811], [6.92, 8.086, 20.598], [1.666, 8.04, 22.552], [6.919, 0.309, 20.795], [1.668, 10.481, 22.611], [3.311, 8.468, 18.503], [10.416, 4.085, 22.187], [5.295, 1.32, 13.394], [5.092, 7.079, 18.951], [0.103, 5.078, 17.453], [8.669, 1.423, 21.086], [10.414, 5.558, 20.797], [0.195, 0.244, 14.924], [2.829, 9.853, 15.978], [0.713, 4.476, 14.314], [6.984, 8.748, 15.396], [9.068, 5.57, 17.764], [1.652, 9.423, 19.107], [1.616, 5.459, 18.038], [0.115, 7.814, 16.676], [1.62, 0.289, 18.221], [8.196, 2.583, 14.508], [8.906, 8.54, 12.777], [2.8, 8.157, 16.458], [4.669, 5.669, 17.948], [4.347, 3.535, 12.278], [6.696, 10.258, 15.684]]}, "structure_after_r2SCAN": {"cell_angstrom": [10.5, 10.5, 28.0], "elements": "O O O O O O Si O O O O O Si Si O O Si O O Si O O Si Si O O O Si O Si Si O O O O O Si O O O Si O O Si Si Si O Si Si Si Si Si O O Si Si O O O O O Si O O Si O O O O O O O Hf O Hf Hf O Hf Hf Hf O Hf O O O O O O O Hf Hf O Hf Hf O O O O Hf O O O Hf O O O O Hf O O O O O Hf O O O Hf Hf Hf O Hf O O O Hf Hf O O O O O O O O O O Hf Hf O O O Hf O Be Be O Be Be O Be O Be O Li O Li O O", "tags": "110111010000111101000011111101010110011010100010111110011111100110000001211121212222122121212111212211212112111221112111122221221122122221211122111111111111111", "positions_angstrom": [[8.38, 4.576, 11.103], [1.158, 9.527, 15.134], [5.738, 10.232, 6.5], [5.563, 4.368, 14.015], [5.461, 5.128, 16.379], [4.609, 1.293, 10.764], [6.43, 6.566, 7.729], [1.396, 5.694, 12.05], [1.25, 0.537, 7.613], [0.655, 1.933, 5.493], [3.642, 8.702, 6.938], [6.142, 5.999, 9.25], [5.182, 2.197, 11.977], [5.057, 6.748, 10.259], [10.063, 1.281, 9.248], [5.12, 6.594, 13.474], [0.728, 7.141, 8.129], [2.26, 1.903, 9.64], [9.621, 7.134, 5.583], [8.644, 1.46, 8.468], [10.139, 5.967, 7.887], [3.02, 0.403, 5.82], [4.554, 5.021, 12.815], [9.957, 0.971, 12.43], [7.197, 7.997, 13.98], [9.421, 2.314, 11.693], [9.664, 6.896, 11.832], [1.526, 5.468, 13.662], [0.461, 9.756, 5.388], [5.996, 7.771, 12.695], [0.999, 1.764, 8.65], [4.491, 5.612, 11.27], [2.16, 6.698, 7.477], [0.874, 7.17, 9.752], [6.767, 2.517, 11.812], [4.944, 6.432, 7.014], [1.363, 0.512, 5.997], [7.868, 2.495, 9.468], [8.574, 0.053, 12.637], [7.773, 0.113, 8.242], [3.434, 0.765, 9.786], [8.379, 9.39, 6.071], [-0.093, 10.31, 17.573], [7.14, 9.61, 7.128], [4.124, 10.233, 6.878], [3.674, 7.267, 7.649], [5.286, 9.205, 13.237], [10.28, 2.947, 6.478], [0.731, 6.994, 11.342], [1.16, 7.937, 15.629], [1.876, 9.805, 11.691], [8.117, 2.979, 11.002], [8.422, 5.292, 13.7], [0.056, 8.493, 7.534], [9.87, 8.713, 6.081], [4.265, 10.348, 13.624], [0.516, 0.149, 11.519], [1.43, 8.293, 12.006], [2.872, 10.396, 12.824], [0.174, 1.215, 13.836], [3.122, 5.035, 13.835], [9.252, 5.818, 6.531], [8.962, 2.128, 7.016], [5.411, 8.048, 11.152], [8.436, 5.805, 12.16], [9.746, 4.379, 5.887], [3.961, 7.389, 9.244], [6.796, 8.162, 7.792], [7.65, 5.815, 6.936], [4.055, 0.388, 8.371], [0.745, 3.134, 7.793], [2.715, 9.922, 10.322], [4.92, 6.527, 21.015], [8.48, 6.779, 18.671], [7.489, 0.827, 14.172], [6.746, 5.91, 14.992], [4.919, 2.643, 22.488], [6.61, 7.925, 18.34], [3.169, 3.939, 22.118], [4.923, 0.534, 16.993], [1.42, 2.643, 22.49], [6.671, 9.19, 22.116], [10.17, 0.16, 20.73], [6.669, 2.689, 20.534], [8.992, -0.036, 15.274], [4.922, 7.895, 22.486], [4.919, 10.335, 22.54], [9.762, 2.355, 16.68], [3.168, 2.688, 20.533], [9.451, 3.893, 15.345], [3.17, 9.189, 22.116], [3.873, 10.334, 15.183], [6.667, 3.939, 22.118], [10.192, 3.156, 18.509], [4.82, 1.474, 18.857], [1.48, 4.09, 18.955], [3.17, 0.161, 20.726], [6.699, 1.726, 17.02], [8.418, 6.525, 21.016], [10.173, 7.939, 20.529], [5.102, 9.309, 18.035], [8.298, 4.155, 18.579], [10.17, 9.187, 22.117], [1.428, 1.593, 18.814], [3.171, 5.412, 20.729], [1.255, 6.879, 14.414], [8.141, 9.318, 18.21], [1.419, 6.525, 21.014], [8.497, 1.626, 18.944], [8.162, 5.188, 16.214], [4.892, 4.018, 18.743], [8.42, 7.894, 22.487], [8.419, 10.336, 22.545], [6.617, 3.052, 18.547], [2.788, 4.791, 16.982], [6.593, 7.544, 16.338], [10.171, 2.687, 20.536], [8.571, 0.542, 17.223], [10.145, 8.408, 18.425], [3.147, 3.012, 18.475], [2.82, 10.366, 17.377], [4.921, 1.276, 21.015], [3.171, 7.938, 20.531], [1.419, 5.085, 22.541], [4.919, 5.085, 22.542], [4.025, 4.123, 15.593], [1.42, 1.275, 21.017], [8.421, 2.644, 22.49], [7.193, 6.782, 11.925], [3.895, 2.371, 16.516], [8.416, 5.085, 22.544], [6.668, 5.411, 20.728], [1.531, 6.762, 18.716], [6.673, 7.94, 20.53], [1.419, 7.893, 22.485], [6.672, 0.163, 20.728], [1.421, 10.334, 22.543], [3.097, 8.363, 18.444], [10.169, 3.939, 22.12], [5.23, 1.208, 13.347], [4.845, 6.958, 18.876], [-0.14, 4.887, 17.288], [8.422, 1.276, 21.019], [10.167, 5.411, 20.73], [0.008, 0.116, 14.886], [2.619, 9.744, 15.943], [0.614, 4.329, 14.302], [6.74, 8.688, 15.321], [8.806, 5.434, 17.724], [1.43, 9.282, 19.068], [1.387, 5.321, 17.934], [-0.086, 7.666, 16.585], [1.389, 0.141, 18.172], [8.115, 2.578, 14.542], [8.659, 8.541, 12.682], [2.615, 8.044, 16.398], [4.443, 5.544, 17.871], [4.228, 3.434, 12.225], [6.488, 10.192, 15.62]]}, "run_times": ["melt and quench of 2 cells with the learned potential PET-MAD, 64 runs (159 atoms): 2,230 to 5,603 s each on 4 vCPUs (AMD EPYC, Intel Xeon).", "r²SCAN relaxation, 128 runs (159 atoms): 107 to 1,411 s each on 16 vCPUs (AMD EPYC, Intel Xeon).", "HSE06 single point, 4 runs (159 atoms): 487 to 757 s each on 16 vCPUs (AMD EPYC, Intel Xeon)."]}